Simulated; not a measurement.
{"formula": "Sr2AgAu2", "space_group": "P4/mbm", "property": "relaxed structure and formation energy", "method": {"name": "r²SCAN", "program": "dft", "known_error": "On alloys and other crystals with few anions or none in our tests, it missed measured formation enthalpies by 0.05 eV per atom and volumes by 1.5% on average. Its competing phases and elements may have used any of our builds. Put on one zero, their energies agreed within 0.13 meV per atom in nine of ten, but about one magnetic run in fifty ended in another state."}, "notes": ["A learned potential took the relaxation's first steps, and DFT finished it. No distortion of lower symmetry was looked for, except any that an order of spins or orbitals brings, so the crystal may be unstable against one.", "The values with spin–orbit coupling rest on a further run, with no atom moved. All the others leave it out.", "The hull is built from a list of measured and predicted phases of these elements, in the same method. Most of those were relaxed by a learned potential and then loosely by DFT, which in a few left the potential's cell as it was.", "In our tests the cohesive energies of 22 transition metals missed by 0.4 eV per atom on average, and a compound carries its elements' errors in proportion.", "The states at the Fermi level are averaged over about 0.1 eV.", "The formation energy is relative to fcc Sr (ferromagnetic in r²SCAN, unlike the real metal; the moments lower that metal by about 8 meV per Sr atom), fcc Ag and fcc Au."], "caution": "Some of these results are doubtful; see the notes after them.", "values": {"formation_energy_eV_per_atom": -0.633, "energy_above_hull_meV_per_atom": 42, "cohesive_energy_eV_per_atom": 3.29, "band_gap_eV": 0.0, "states_at_fermi_level_per_eV_per_atom": 0.32, "unenhanced_sommerfeld_coefficient_mJ_per_K2_per_mol_of_atoms": 0.76, "density_g_per_cm3": 8.28, "volume_Å3_per_atom": 27.14, "magnetic_order": "none", "formation_energy_with_spin_orbit_eV_per_atom": -0.623, "band_gap_with_spin_orbit_eV": 0.0, "states_at_fermi_level_with_spin_orbit_per_eV_per_atom": 0.34, "dimensions_of_bonding": 3, "is_polar": false, "nearest_neighbours_Å": {"Au–Au": 2.86, "Sr–Au": 3.09, "Ag–Au": 3.16}, "neighbours": {"Sr": "6 Au (2 at 3.09 and 4 at 3.23 Å) and 4 Ag at 3.64 Å", "Ag": "4 Au at 3.16 Å and 8 Sr at 3.64 Å [distorted cuboctahedron]", "Au": "1 Au at 2.86 Å, 6 Sr (2 at 3.09 and 4 at 3.23 Å) and 2 Ag at 3.16 Å"}, "shortest_distances_of_other_pairs_Å": {"Sr–Sr": 3.97}, "lowest_mixture_of_other_formulas": [{"formula": "SrAgAu", "space_group": "Pnma", "share_of_atoms": 0.6, "formation_energy_eV_per_atom": -0.576, "structure_is_by_analogy": true}, {"formula": "SrAu", "space_group": "P2_1/m", "share_of_atoms": 0.4, "formation_energy_eV_per_atom": -0.822, "structure_is_from": "the Materials Project"}], "energy_above_that_mixture_meV_per_atom": 42}, "structure": {"cell": {"a": 8.019, "c": 4.221}, "sites": [["Sr", "4g", 0.1751, 0.6751, 0], ["Ag", "2b", 0, 0, 0.5], ["Au", "4h", 0.3739, 0.8739, 0.5]], "relaxed_in": "r²SCAN", "before_relaxation": {"source": "a calculated one from the Alexandria database", "space_group": "P4/mbm", "cell": {"a": 8.087, "c": 4.262}, "sites": [["Sr", "4g", 0.1744, 0.6744, 0], ["Ag", "2b", 0, 0, 0.5], ["Au", "4h", 0.3734, 0.8734, 0.5]]}}, "notes_on_the_results": {"notes": ["In a separate calculation of its elastic constants at 0 K, a strain lowered the structure's energy, so it came out mechanically unstable. These values are for it undistorted.", "Another structure of this formula, one from Alexandria in space group C2/m, lies 22 meV per atom below the crystal. That structure has a formation energy of −0.655 eV per atom and 27.1 Å³ per atom, and is listed with 10 atoms in its primitive cell. On its own mesh of k-points, that structure's gap is zero in r²SCAN.", "No lower state came from starting with parallel spins."]}, "run_times": {"relaxation_and_ground_state": ["The learned potential PET-MAD, first guess at the structure, which DFT may not use (10 atoms): 14 s on 4 vCPUs (AMD EPYC).", "r²SCAN single point, 5 runs (10 atoms): from 6 s (108 k-points, light settings) to 12 s (350 k-points) on 4 vCPUs (AMD EPYC), summing to 45 s.", "r²SCAN relaxation (10 atoms, 160 k-points, 4 steps): 5 s on 16 vCPUs (AMD EPYC).", "r²SCAN single point with band energies (10 atoms, 160 k-points, bands at 103 k-points): 11 s on 16 vCPUs (AMD EPYC).", "r²SCAN single point with density of states (10 atoms, 64 k-points, 512-point k-mesh for the density of states): 13 s on 4 vCPUs (AMD EPYC).", "r²SCAN+SOC single point with density of states (10 atoms, 64 k-points, 512-point k-mesh for the density of states): 13 s on 16 vCPUs (AMD EPYC).", "Together these used 13 vCPU-minutes."]}}